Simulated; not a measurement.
{"formula": "Pd5IrTe12", "space_group": "C2/m", "property": "Bader charges", "method": {"name": "r²SCAN+rVV10, with Bader's analysis of the density", "program": "our DFT code", "known_error": "In our tests on over 100 crystals, our DFT code's and VASP's mean charges of an element differed by 0.01 e in the median, and by about 0.3 e at most, in perchlorates, where our DFT code's match a calculation with all the electrons."}, "notes": ["A Bader charge is not an oxidation state: in a salt it's usually smaller, and in an alloy it also counts how the atoms share the space.", "Our own script averages the atoms' charges, and gives any maximum of the density on a bond between two like atoms of a non-metal or metalloid to those atoms.", "Electrons between the atoms, as in an electride, count as an atom's unless the density has a maximum there.", "The values leave out spin–orbit coupling."], "values": {"mean_charges_e": {"Pd": -0.16, "Ir": -0.39, "Te": 0.1}, "mean_basin_volumes_Å3": {"Pd": 17.9, "Ir": 20.3, "Te": 29.2}}, "structure": {"cell": {"a": 6.933, "b": 12.01, "c": 11.294, "beta": 101.55}, "sites": [["Pd", "2a", 0, 0, 0], ["Pd", "4g", 0, 0.3335, 0], ["Pd", "4h", 0, 0.1667, 0.5], ["Ir", "2d", 0, 0.5, 0.5], ["Te", "4i", 0.1313, 0, 0.3773], ["Te", "4i", 0.2933, 0, 0.8736], ["Te", "8j", 0.1247, 0.3357, 0.3774], ["Te", "8j", 0.208, 0.1661, 0.1255]], "relaxed_in": "r²SCAN+rVV10", "starting_structure": "a calculated one from the Alexandria database"}, "ground_state": {"method": "r²SCAN+rVV10", "program": "our DFT code", "energy_above_hull_meV_per_atom": 32, "magnetic_order": "none"}, "run_times": {"this_property": ["Our DFT code, r²SCAN+rVV10 single point with Bader charges (18 atoms, 192 k-points): 19 s on 16 vCPUs (AMD EPYC)."]}}